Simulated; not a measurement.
{"formula": "Ba3BiI3", "space_group": "Pm-3m", "property": "spin–orbit splittings at the band edges", "method": {"name": "r²SCAN with spin–orbit coupling", "program": "dft", "known_error": "In our tests on 11 semiconductors with no atom heavier than tellurium, r²SCAN's split-off energies were typically 5% under the measured ones (in Carrier and Wei, arXiv:cond-mat/0403409), while its gaps are usually too narrow, and its spin splittings have had only one test against measurement (Sakano et al., arXiv:1205.3005)."}, "notes": ["The bands, and so the gap, were made self-consistent with spin–orbit coupling, with no atom moved.", "The crystal has an inversion, which with time reversal keeps every level twofold, so no band's spins are split.", "The remaining notes are on the crystal's structure and ground state.", "The ground state's two gaps alone don't show whether spin–orbit coupling has inverted the bands.", "Without spin–orbit coupling, the gap in r²SCAN+rVV10 of a compound of Pb, Bi or Po can be far wider than the real one, as it is in PbTe and Bi₂Te₃.", "With spin–orbit coupling a gap in r²SCAN+rVV10 is usually too narrow, unless the bands are inverted, so it needn't be nearer the real one than the gap without."], "caution": "Some of these results are doubtful; see the notes after them.", "structure": {"cell": {"a": 7.013}, "sites": [["Ba", "3c", 0, 0.5, 0.5], ["Bi", "1b", 0.5, 0.5, 0.5], ["I", "3d", 0.5, 0, 0]], "relaxed_in": "r²SCAN+rVV10", "starting_structure": "a calculated one from the Alexandria database"}, "values": {"r²SCAN_gap_without_the_coupling_eV": 1.02, "r²SCAN_gap_with_the_coupling_eV": 0.57, "valence_top_at": "Γ", "conduction_bottom_at": "Γ", "valence_split_off_energy_eV": 1.58, "valence_spin_splitting_meV": 0, "valence_spin_splitting_coefficient_α_eV_Å": 0, "conduction_spin_splitting_meV": 0, "conduction_spin_splitting_coefficient_α_eV_Å": 0}, "ground_state": {"method": "r²SCAN+rVV10", "program": "dft", "energy_above_hull_meV_per_atom": 22, "magnetic_order": "none"}, "notes_on_the_results": {"notes": ["In so narrow a gap the coupling may have inverted the bands, which this calculation doesn't check.", "Without the coupling, the valence edge at Γ is a threefold level. With it, the edge there is fourfold, counting spins, and a twofold level lies 1.58 eV lower, which is the split-off energy.", "Without the coupling, the conduction edge at Γ is a threefold level. With it, the second pair of levels there lies under 1 meV higher than the first, and the third 6.6 meV higher. The closest fit to one threefold level has a split-off energy of 6.6 meV, with the reverse of the coupling's sign in p orbitals. That doesn't count as a value, since without the coupling another level lies 1.02 eV higher, and the coupling here may be strong enough to mingle the two."]}, "run_times": {"this_property": ["r²SCAN single point, 2 runs (7 atoms): 4 s (32 k-points) and 6 s (108 k-points) on 4 vCPUs (AMD EPYC).", "r²SCAN single point with band energies, 2 runs (7 atoms, 32 k-points): 5 s (bands at 2 k-points) and 6 s (bands at 19 k-points) on 4 vCPUs (AMD EPYC).", "r²SCAN+SOC single point with band energies (7 atoms, 32 k-points, with a search for the band edges over many further k-points): 12 s on 16 vCPUs (AMD EPYC).", "Together these used 4.6 vCPU-minutes."]}}